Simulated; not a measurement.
{"formula": "MgTiAuIn", "space_group": "P4mm", "property": "electric field gradients and quadrupole couplings", "method": {"name": "r²SCAN", "program": "dft", "known_error": "These runs use the DFT code's usual PAW data, as the ground state did."}, "notes": ["The gradients are for atoms at rest. Vzz is the tensor's principal value of largest size. A coupling is the size of eQVzz/h, for the isotope's tabulated quadrupole moment Q (Stone, IAEA, INDC(NDS)-0833, 2021).", "Spin–orbit coupling is left out, which can move the gradients at and beside Au and In. In our tests it moved some heavy elements' by next to nothing, and Bi's in Bi₂Se₃ by over half.", "The remaining notes are on the crystal's structure and ground state.", "r²SCAN can give a metal moments that are too large, or that the real one lacks, and can choose the wrong order."], "caution": "Some of these results are doubtful; see the notes after them.", "structure": {"cell": {"a": 3.15, "c": 7.683}, "sites": [["Mg", "1a", 0, 0, 0], ["Ti", "1a", 0, 0, 0.441], ["Au", "1b", 0.5, 0.5, 0.2224], ["In", "1b", 0.5, 0.5, 0.708]], "relaxed_in": "r²SCAN", "starting_structure": "a calculated one from the Alexandria database"}, "values": {"sites": {"Mg": {"Vzz_1e21_V_per_m2": 0.31, "asymmetry": 0.16, "isotope": "25Mg", "quadrupole_coupling_size_MHz": 1.49, "highest_NQR_line_MHz": 0.445}, "Ti": {"Vzz_1e21_V_per_m2": 1.37, "asymmetry": 0.1, "isotope": "49Ti", "quadrupole_coupling_size_MHz": 8.17, "highest_NQR_line_MHz": 1.75}, "Au": {"Vzz_1e21_V_per_m2": 6.96, "asymmetry": 0.02, "Vzz_axis": "along c", "isotope": "197Au", "quadrupole_coupling_size_MHz": 92.1, "highest_NQR_line_MHz": 46.0}, "In": {"Vzz_1e21_V_per_m2": -5.94, "asymmetry": 0.15, "isotope": "115In", "quadrupole_coupling_size_MHz": 111, "highest_NQR_line_MHz": 18.5}}}, "ground_state": {"method": "r²SCAN", "program": "dft", "energy_above_hull_meV_per_atom": 73, "magnetic_order": "antiferromagnetic", "kind_of_order_is_decided_in_this_method": false}, "notes_on_the_results": {"notes": ["By Löwdin's projections in the DFT code, Au's d orbitals hold 9.69 electrons, and dxy + dx²−y² − (dxz + dyz)/2 − dz² is 0.00, with z along the axis of Vzz. These counts move charge from anions to cations, so they compare only between sites with like neighbours, and to about 0.03 electron. A positive imbalance makes Vzz more positive, but uneven p orbitals, which aren't counted, often outweigh it.", "The gradient at Au is less sure than the known error says. Those of linear gold(I) were 11 to 38% too small, and those of square-planar gold(III) up to 1.9 mm/s off, most of all where the measured one is near zero.", "At Mg, Ti and In, a coarser mesh of k-points may change the gradient by up to a quarter, or by 0.04 × 10²¹ V/m² where it is small.", "The gradients are those of the magnetic state, whose order, uneven filling of the orbitals or slight distortion can give a site a gradient or an asymmetry that the structure's symmetry forbids. Where it makes a site's atoms differ, the largest is given. Vzz runs from +3.72 to +6.96 at Au and from −5.94 to −5.20 at In. An NQR line leaves out the hyperfine field of that order, which would split it.", "The remaining notes are on the crystal's structure and ground state.", "The magnetic order is undecided, since the lowest states are too close to rank with confidence.", "In its magnetic order, a distortion shifts atoms by up to 0.08 Å, which is averaged out in the structure that is given."]}, "run_times": {"this_property": ["r²SCAN single point with electric field gradients (16 atoms, 640 k-points, spin-polarised): 5.2 min on 16 vCPUs (Intel Xeon).", "r²SCAN single point with electric field gradients on a coarser k-mesh as a check (16 atoms, 288 k-points, spin-polarised): 3.0 min on 16 vCPUs (Intel Xeon).", "r²SCAN single point (16 atoms, 768 k-points, spin-polarised): 2.2 min on 16 vCPUs (Intel Xeon).", "Together these used 2.8 vCPU-hours."]}}